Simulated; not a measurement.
{"formula": "Er4(Te4O10)(SO4)4", "space_group": "P-1", "property": "effective masses", "method": {"name": "r²SCAN without spin–orbit coupling or phonons, as the bare bands' conductivity masses, averaged over each edge's carriers at 300 K", "program": "Our DFT code and BoltzTraP2 26.3.1"}, "notes": ["A carrier's mass is the harmonic mean over directions.", "The distance to the next band is the least at one k-point, among the states within 0.1 eV of the edge.", "Spin–orbit coupling on its heavy atoms can change the masses markedly.", "Real 4f levels, which are left out, can lie within the gap, and then take the place of a band edge.", "Coordinates of k are in the reciprocal axes of the conventional cell.", "The remaining notes are on the crystal's structure and ground state.", "Er is calculated as trivalent, with its 4f electrons held in the core, so their moment and levels are left out. Its PAW file is pslibrary's, regenerated with an added f projector that was set by agreement with VASP.", "The gap in r²SCAN is usually too narrow, but the 4f levels that are left out, above all Pr's and Tb's, can really lie inside a wide gap, and make the real one narrower still.", "The ground state's values with spin–orbit coupling are our DFT code's without it, plus the changes that VASP finds in r²SCAN, since our DFT code can't add it with our PAW files that hold 4f electrons in the core."], "caution": "Some of these results are doubtful; see the notes after them.", "structure": {"cell": {"a": 5.372, "b": 8.255, "c": 13.288, "alpha": 88.66, "beta": 87.47, "gamma": 72.76}, "sites": [["Er", "2i", 0.0953, 0.2305, 0.3794], ["Er", "2i", 0.2344, 0.2251, 0.8737], ["Te", "2i", 0.4494, 0.5731, 0.3637], ["Te", "2i", 0.4582, 0.4454, 0.1163], ["S", "2i", 0.1136, 0.0843, 0.1262], ["S", "2i", 0.269, 0.0778, 0.6212], ["O", "2i", 0.0512, 0.1888, 0.2183], ["O", "2i", 0.1303, 0.5883, 0.1325], ["O", "2i", 0.105, 0.9819, 0.893], ["O", "2i", 0.1497, 0.1657, 0.7144], ["O", "2i", 0.1532, 0.1968, 0.043], ["O", "2i", 0.1519, 0.9443, 0.5973], ["O", "2i", 0.2188, 0.2065, 0.5387], ["O", "2i", 0.2549, 0.5649, 0.577], ["O", "2i", 0.3095, 0.4023, 0.3317], ["O", "2i", 0.3551, 0.9443, 0.139], ["O", "2i", 0.3905, 0.4061, 0.9621], ["O", "2i", 0.4091, 0.4189, 0.7728], ["O", "2i", 0.4478, 0.9941, 0.3679]], "relaxed_in": "r²SCAN", "starting_structure": "a measured one from the Crystallography Open Database"}, "values": {"electron_mass_mₑ": 1.3, "electron_masses_by_direction_mₑ": {"along c": 0.52, "at 2° from a": 4.1, "normal to the ac plane": 17}, "electron_density_of_states_mass_mₑ": 3.3, "effective_density_of_conduction_states_at_300_K_per_cm3": 1.5e+20, "conduction_bottom_at": "near k = (0.43, 0.25, 0)", "distance_to_the_next_conduction_band_eV": 0.58, "hole_mass_mₑ": 6.8, "hole_masses_by_direction_mₑ": {"at 2° from the normal to the ab plane": 4.2, "at 4° from a": 7.1, "at 4° from the normal to the ac plane": 16}, "hole_density_of_states_mass_mₑ": 6.5, "effective_density_of_valence_states_at_300_K_per_cm3": 4.2e+20, "valence_top_at": "near k = (0.41, 0.25, −0.15)", "distance_to_the_next_valence_band_eV": 0.02}, "ground_state": {"method": "r²SCAN", "program": "our DFT code", "energy_above_hull_meV_per_atom": 0, "magnetic_order_without_4f_moments": "none"}, "notes_on_the_results": {"on_the_method": {"known_error": "We have no test on bands as narrow as its holes', whose masses depend strongly on the functional, and whose real carriers often hop as small polarons."}}, "run_times": {"this_property": ["Our DFT code, r²SCAN single point with band energies, 6 runs (38 atoms, 24 k-points): from 10 s (bands at 2 k-points) to 86 s (bands at 320 k-points) on 16 vCPUs (AMD EPYC), summing to 5.2 min.", "BoltzTraP2, band interpolation and Boltzmann transport (38 atoms, 12 bands, 572 irreducible k-points): 7 s on 4 vCPUs (AMD EPYC).", "Together these used 84 vCPU-minutes."]}}